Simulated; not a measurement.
{"formula": "Ca8Ir2In", "space_group": "C2", "property": "Bader charges", "method": {"name": "r²SCAN, with Bader's analysis of the density", "program": "our DFT code", "known_error": "In our tests on over 100 crystals, our DFT code's and VASP's mean charges of an element differed by 0.01 e in the median, and by about 0.3 e at most, in perchlorates, where our DFT code's match a calculation with all the electrons."}, "notes": ["Sites are numbered by element in the order of the structure's list, and are given only where an element's atoms differ by 0.05 e or more.", "A Bader charge is not an oxidation state: in a salt it's usually smaller, and in an alloy it also counts how the atoms share the space.", "Our own script averages the atoms' charges, and gives any maximum of the density on a bond between two like atoms of a non-metal or metalloid to those atoms.", "Electrons between the atoms, as in an electride, count as an atom's unless the density has a maximum there.", "The values leave out spin–orbit coupling."], "values": {"mean_charges_e": {"Ca": 1.11, "Ir": -3.23, "In": -2.45}, "charges_of_unlike_sites_e": {"Ca1": 0.98, "Ca2": 1.18, "Ca3": 1.12, "Ca4": 1.18, "Ir1": -3.13, "Ir2": -3.33}, "mean_basin_volumes_Å3": {"Ca": 20.8, "Ir": 58.2, "In": 63.9}}, "structure": {"cell": {"a": 9.185, "b": 13.595, "c": 6.744, "beta": 124.59}, "sites": [["Ca", "4c", 0.1012, 0, 0.3054], ["Ca", "4c", 0.1556, 0.3661, 0.9068], ["Ca", "4c", 0.2006, 0.6409, 0.0126], ["Ca", "4c", 0.2133, 0.7494, 0.5131], ["Ir", "2a", 0, 0.1915, 0], ["Ir", "2a", 0, 0.8166, 0], ["In", "2b", 0, 0.5392, 0.5]], "relaxed_in": "r²SCAN", "starting_structure": "a calculated one from the Alexandria database"}, "ground_state": {"method": "r²SCAN", "program": "our DFT code", "energy_above_hull_meV_per_atom": 62, "magnetic_order": "none"}, "run_times": {"this_property": ["Our DFT code, r²SCAN single point with Bader charges (11 atoms, 288 k-points): 29 s on 16 vCPUs (AMD EPYC)."]}}